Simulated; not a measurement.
{"formula": "HfGeO4", "space_group": "I4_1/a", "property": "Seebeck coefficient against doping and temperature", "of": {"carriers": "electrons"}, "method": {"name": "Boltzmann equation at a constant relaxation time, on r²SCAN's bands with spin–orbit coupling", "program": "Our DFT code and BoltzTraP2 26.3.1", "known_error": "In our only tests with gaps over 1 eV in r²SCAN, on three oxides and TiCoSb, whose gaps reach 2.2 eV, it fell short of all 14 measured coefficients, typically by a third."}, "notes": ["BoltzTraP2 interpolated the bands from 370 k-points that symmetry leaves distinct, and misses further points near the edges by about 1 meV.", "Each mass is that of one parabolic band with as many electrons and the same conductivity or Seebeck coefficient.", "The values without an axis are for grains of all orientations side by side.", "While one sign of carrier conducts, the coefficient depends on how the relaxation time changes with energy, and not on its length. The second set of values has scattering in proportion to the density of states, which in doped crystals missed measurements by more, nearly always falling short, and sometimes had the wrong sign.", "The highest power factor is sought among the dopings of 10¹⁷ to 10²¹ per cm³ that give the coefficient the carriers' own sign, and leave the Fermi level within 0.5 eV of the gap.", "Doping only moves the Fermi level in the static crystal's bands, which is crude at 10²¹ per cm³. Phonon drag and polarons are left out, and whether the crystal can be so doped or so heated isn't calculated.", "The remaining notes are on the crystal's structure and ground state.", "The gap in r²SCAN is typically 20 to 30% too narrow, by our tests."], "structure": {"origin_choice": 2, "cell": {"a": 4.854, "c": 10.52}, "sites": [["Hf", "4a", 0, 0.25, 0.125], ["Ge", "4b", 0, 0.25, 0.625], ["O", "16f", 0.1725, 0.0182, 0.2933]], "relaxed_in": "r²SCAN", "starting_structure": "a measured one from the Crystallography Open Database"}, "values": {"net_doping_per_cm3": [1e+18, 1e+19, 1e+20, 1e+21], "seebeck_coefficient_microvolt_per_K": {"300 K": [-614, -416, -225, -77], "600 K": [-706, -507, -311, -133], "900 K": [-753, -554, -357, -167]}, "seebeck_coefficient_with_scattering_by_density_of_states_microvolt_per_K": {"300 K": [-557, -360, -174, -42], "600 K": [-649, -451, -256, -88], "900 K": [-700, -502, -305, -122]}, "seebeck_coefficient_by_axis_microvolt_per_K": {"a": {"300 K": [-613, -415, -224, -76], "600 K": [-704, -506, -310, -131], "900 K": [-750, -552, -354, -164]}, "c": {"300 K": [-616, -419, -228, -83], "600 K": [-715, -517, -321, -145], "900 K": [-767, -569, -372, -183]}}, "conductivity_over_relaxation_time_1e18_per_ohm_m_s": {"300 K": [0.032, 0.31, 3.1, 27], "600 K": [0.028, 0.28, 2.8, 25], "900 K": [0.025, 0.25, 2.5, 23]}, "conductivity_over_relaxation_time_by_axis_1e18_per_ohm_m_s": {"a": {"300 K": [0.041, 0.41, 4.0, 35], "600 K": [0.036, 0.36, 3.6, 32], "900 K": [0.032, 0.32, 3.1, 29]}, "c": {"300 K": [0.013, 0.13, 1.3, 12], "600 K": [0.012, 0.12, 1.2, 11], "900 K": [0.011, 0.11, 1.1, 11]}}, "fermi_level_above_the_conduction_band_bottom_eV": {"300 K": [-0.12, -0.06, 0.01, 0.13], "600 K": [-0.3, -0.18, -0.06, 0.11], "900 K": [-0.5, -0.32, -0.14, 0.07]}, "conductivity_mass_in_electron_masses": {"300 K": [0.89, 0.9, 0.91, 1.0], "600 K": [1.0, 1.0, 1.0, 1.1], "900 K": [1.1, 1.1, 1.1, 1.2]}, "seebeck_mass_in_electron_masses": {"300 K": [2.5, 2.5, 2.6, 2.7], "600 K": [2.6, 2.6, 2.6, 2.6], "900 K": [2.5, 2.5, 2.5, 2.4]}, "highest_power_factor_over_relaxation_time_1e10_W_per_m_K2_s": {"300 K": 19, "600 K": 45, "900 K": 63}, "doping_at_that_power_factor_per_cm3": {"300 K": 3e+20, "600 K": 7e+20, "900 K": 9e+20}, "seebeck_coefficient_at_that_power_factor_microvolt_per_K": {"300 K": -136, "600 K": -154, "900 K": -173}, "gap_of_these_bands_eV": 4.98}, "ground_state": {"method": "r²SCAN", "program": "our DFT code", "energy_above_hull_meV_per_atom": 0, "magnetic_order": "none"}, "notes_on_the_results": {"notes": ["The bands have a gap of 4.98 eV, against a gap of 5.00 eV without spin–orbit coupling.", "Within 0.3 eV of their bottom, the conduction bands have minima at a point near k = (0.56, 0.14, 0.01) (4 valleys) and at Γ (one valley, 0.22 eV higher). Here k is in the reciprocal axes of the conventional cell. Valleys with a barrier of under 15 meV between them count as one.", "The remaining notes are on the crystal's structure and ground state.", "An estimate puts this formula's other structure higher. It rests on a stored DFT result in VASP's r²SCAN+D4, shifted by a fit to the scale of our DFT code's r²SCAN. Only the shift depends on a structure that a learned potential relaxed."]}, "run_times": {"this_property": ["Our DFT code, r²SCAN+SOC single point with band energies, 3 runs (12 atoms, 75 k-points): from 32 s (bands at 67 k-points) to 1.7 min (bands at 117 k-points) on 16 vCPUs, summing to 3.5 min.", "BoltzTraP2, band interpolation and Boltzmann transport (12 atoms, 9 bands, 370 irreducible k-points): 10 s on 4 vCPUs (AMD EPYC).", "BoltzTraP2, band interpolation and search for valleys (12 atoms, 9 bands, 370 irreducible k-points): 5 s on 4 vCPUs (AMD EPYC).", "Together these used 56 vCPU-minutes."]}}